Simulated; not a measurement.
{"formula": "Ba5Re3O15(NO3)", "space_group": "P6_3cm", "property": "refractive index and optical absorption", "method": {"name": "r²SCAN by independent particles, moved to HSE06's gap, without excitons, local fields, phonons or spin–orbit coupling", "program": "dft", "known_error": "In our tests on 54 crystals with direct gaps over 1.2 eV, it missed the refractive index measured below the gap by 3% on average, while Abbe numbers were about a quarter too high, and absorption near the edge was often only half the measured."}, "notes": ["If p, d or f levels of Re form a band edge, spin–orbit coupling mixes them, which can brighten a weak or forbidden transition, though not one that parity forbids, and can shrink the spread between polarisations.", "The onsets share the error of HSE06's gap. In our tests on 25 oxides of early transition metals to which it gave 2 to 4 eV, HSE06 missed the measured gap, mostly an edge of absorption, by 0.4 eV on average, and was usually too wide.", "The remaining notes are on the crystal's structure and ground state.", "The gap in r²SCAN is typically 20 to 30% too narrow, by our tests."], "caution": "Some of these results are doubtful; see the notes after them.", "values": {"refractive_index_at_long_wavelengths": 1.98, "electronic_permittivity": 3.9, "refractive_index_at_589_nm": 2.03, "refractive_index_at_589_nm_by_polarisation": {"across c": 2.06, "along c": 1.95}, "birefringence_at_long_wavelengths": 0.098, "birefringence_at_589_nm": 0.112, "abbe_number": 26, "onset_of_direct_absorption_at_1_per_μm_eV": 4.3, "onset_above_band_gap_eV": 0.32, "onset_of_direct_absorption_at_10_per_μm_eV": 4.73, "direct_absorption_at_589_nm_per_μm": 0, "efficiency_of_an_ideal_solar_cell_0.5_μm_thick_by_direct_absorption_percent": 0.0}, "structure": {"cell": {"a": 11.281, "c": 7.697}, "sites": [["Ba", "4b", "1/3", "2/3", 0], ["Ba", "6c", 0.2778, 0, 0.2464], ["Re", "6c", 0.395, 0, 0.7977], ["N", "2a", 0, 0, 0.4136], ["O", "6c", 0.1109, 0, 0.912], ["O", "6c", 0.3036, 0, 0.6157], ["O", "12d", 0.1276, 0.5508, 0.2564], ["O", "12d", 0.1291, 0.3965, 0.9399]], "relaxed_in": "r²SCAN", "starting_structure": "a measured one from the Crystallography Open Database"}, "ground_state": {"method": "r²SCAN", "program": "dft", "energy_above_hull_meV_per_atom": 0, "magnetic_order": "none"}, "notes_on_the_results": {"notes": ["Every transition is moved up by 1.19 eV, which makes the least direct gap 3.99 eV, as in HSE06. That is also its band gap, to within 0.02 eV.", "The transition across r²SCAN's least direct gap, at K, is forbidden or nearly so: its Kane energy 2|p|²/m is under 0.01 eV. The first transition at that point whose mean Kane energy is 1 eV or more lies 1.03 eV higher.", "Direct absorption that is under 1 per μm, but can still matter in a thick piece, begins at the least direct gap of 3.99 eV.", "Some polarisation reaches 1 per μm at 4.28 eV, but from 4.48 to 4.67 eV none does, and only at 4.75 eV do they all. By axis, it is first reached at 4.28 eV across c and 4.75 eV along c. In between, the strongest absorption falls back to 0.11 per μm, at 4.63 eV.", "Up to 11 eV, the mean ε₂, smoothed by 0.1 eV, has 6 peaks, of which the lowest in energy and the most prominent are 6.3 at 5.1 eV, 4.4 at 6.1 eV, 3.5 at 9.0 eV and 4.6 at 10.2 eV.", "A weaker band lies below the main absorption, and the onset at 1 per μm may be either's.", "The remaining notes are on the crystal's structure and ground state.", "The crystal's relaxation moved far from the starting structure."]}, "run_times": {"this_property": ["HSE06 single point with band energies (54 atoms, 12 k-points, bands at 7 k-points): 2.1 min on 32 vCPUs (AMD EPYC).", "r²SCAN single point with independent-particle optics (54 atoms, 36 k-points, 462 bands, k·p interpolation between the k-points): 1.7 min on 16 vCPUs (AMD EPYC).", "r²SCAN single point with independent-particle optics (54 atoms, 36 k-points, 1 k-point for the optics, 168 empty bands): 80 s on 16 vCPUs (AMD EPYC).", "Together these used 1.9 vCPU-hours."]}}